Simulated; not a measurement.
{"formula": "Ta2N", "space_group": "P-31m", "property": "core-level shift in X-ray photoemission", "of": {"line": "N 1s", "reference": "TiN, in space group 225"}, "method": {"name": "r²SCAN without spin–orbit coupling, with a core electron lifted to the Fermi level on one atom in a supercell of 54 atoms, and the valence electrons relaxed (ΔSCF). Our own script subtracts the reference crystal's result", "program": "VASP 6.6.1", "known_error": "In our tests on 43 lines of metals it missed the measured shifts by 0.3 eV on average, and Pd's and Pt's in intermetallics were about 0.6 too high."}, "notes": ["The sites of N are numbered as the structure lists them, and a value without a site is the mean over its atoms.", "A positive shift is a higher binding energy than the reference's. The initial-state part is from the level's depth in the ground state, and the screening part is positive where the hole is screened less well than in the reference. Satellites, vibrations and surfaces are left out.", "The level's depth is from the crystal's own cell, and the screening part from two runs of the supercell with the same settings, with the hole and without. There the hole's atom is a species of its own, and the others may have softer PAW files.", "The reference was calculated at its measured structure."], "values": {"binding_energy_from_the_fermi_level_eV": 398.33, "binding_energy_shift_eV": 1.16, "initial_state_part_eV": 0.96, "screening_part_eV": 0.21, "binding_energy_from_the_fermi_level_by_site_eV": {"N1": 398.27, "N2": 398.37}, "binding_energy_shift_by_site_eV": {"N1": 1.1, "N2": 1.2}, "initial_state_part_by_site_eV": {"N1": 0.85, "N2": 1.01}, "screening_part_by_site_eV": {"N1": 0.25, "N2": 0.19}, "counted_from": "the Fermi level", "reference_counted_from": "the Fermi level"}, "structure": {"cell": {"a": 5.292, "c": 4.928}, "sites": [["Ta", "6k", 0.3333, 0, 0.2466], ["N", "1a", 0, 0, 0], ["N", "2d", "1/3", "2/3", 0.5]], "relaxed_in": "r²SCAN", "starting_structure": "a calculated one from the Materials Project"}, "ground_state": {"method": "r²SCAN", "program": "our DFT code", "energy_above_hull_meV_per_atom": 0, "magnetic_order": "none"}, "run_times": {"this_property": ["VASP, r²SCAN ground state with its core levels, 2 runs: 46 s (2 atoms, 22×22×22 k-mesh) and 73 s (9 atoms, 10×10×10 k-mesh) on 16 vCPUs (AMD EPYC).", "VASP, r²SCAN ΔSCF core-level binding energy from a ground state and a core-hole run, 3 runs (54 atoms): from 6.1 min (4×4×4 k-mesh) to 13 min (48 k-points) on 16 vCPUs (AMD EPYC), summing to 31 min.", "Together these used 8.8 vCPU-hours.", "Its runs, timed or not, include those on its reference."]}}